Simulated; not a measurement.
{"formula": "Li4Ta3NbO12", "space_group": "R3", "property": "point defect", "of": {"defect": "N on O's site", "site": ["O", "9b", 0.0469, 0.3436, 0.6066]}, "method": {"name": "DD-RSH-CAM supercell at one k-point, with the atoms held where r²SCAN left them after a search in PBEsol, and corrected for its size", "program": "VASP 6.6.1, with our DFT code for the band gap and the permittivities, and pydefect 0.10.1 for the correction", "known_error": "Four deep acceptors' levels were 0.4 to 1.2 eV deeper than measured."}, "notes": ["The remaining notes are on the crystal's structure and ground state.", "In a wide-gap oxide of Ti, V, Nb, Ta, Mo or W, the gap in r²SCAN is typically 0 to 15% below the measured edge of absorption, by our tests."], "caution": "Some of these results are doubtful; see the notes after them.", "values": {"host_band_gap_eV": 6.34, "stable_charges": null, "transition_levels": [{"charges": "+3/+2", "above_valence_band_eV": 2.54, "below_conduction_band_eV": 3.8}, {"charges": "+2/-1", "above_valence_band_eV": null, "below_conduction_band_eV": null}]}, "structure": {"cell": {"a": 5.136, "c": 27.638}, "sites": [["Li", "3a", 0, 0, 0], ["Li", "3a", 0, 0, 0.2489], ["Li", "3a", 0, 0, 0.4987], ["Li", "3a", 0, 0, 0.7482], ["Ta", "3a", 0, 0, 0.1405], ["Ta", "3a", 0, 0, 0.3905], ["Ta", "3a", 0, 0, 0.8904], ["Nb", "3a", 0, 0, 0.6402], ["O", "9b", 0.0459, 0.7025, 0.3567], ["O", "9b", 0.0469, 0.3439, 0.1067], ["O", "9b", 0.0469, 0.3436, 0.6066], ["O", "9b", 0.0471, 0.703, 0.8567]], "relaxed_in": "r²SCAN", "starting_structure": "an ordered model of a disordered alloy, made by putting other elements into a structure from the Materials Project or the Crystallography Open Database and relaxing it with the learned potential PET-OMat"}, "ground_state": {"method": "r²SCAN", "program": "our DFT code", "energy_above_hull_meV_per_atom": 1, "magnetic_order": "none"}, "notes_on_the_results": {"notes": ["Charges from +3 to −1 were calculated, in a supercell of 80 atoms whose images lie 10.3 Å apart. There, at one mean-value k-point, away from Γ, VASP relaxed 18 defect structures with PBEsol, and then, with r²SCAN, the best at each charge that the defect held. A relaxation stops, often at its first step in the second functional, once it is predicted to gain under 4 meV more in the first or 8 meV in the second, and that gain is counted. One that runs out of steps may have up to 50 meV left. The size correction (after Kumagai and Oba) uses a static permittivity of 32 to 41 by axis. Of three sites it is on the one that is lowest at a charge of −1, by 0.10 and 0.21 eV in PBEsol. Its other charges were started only there, and on another site its levels may differ. Of the four sites that O has, only three were calculated.", "VASP then ran DD-RSH-CAM on five of the defect's structures and on the perfect cell, with the atoms held. Those are the states that were stable in r²SCAN or might become so, and the hybrid hasn't tested any other charge. The valence-band top is the perfect cell's highest level, moved by r²SCAN's step from its k-point to the true top, and the gap of 6.3 eV is DD-RSH-CAM's by our DFT code. These values leave out spin–orbit coupling, which narrows the ground state's gap by 0.08 eV. DD-RSH-CAM's share of exact exchange falls from 100% at short range to 21% at long range, which is the inverse of the crystal's electronic permittivity, and is half way between at 0.3 Å. Where a band edge is made of d levels whose shell isn't full, DD-RSH-CAM's gap can be far too wide: by 1 to 3 eV in the monoxides from MnO to NiO (Liu et al., 2020, J. Phys.: Condens. Matter 32, 015502). In our tests it is 0.7 eV too wide in TiO₂, whose shell is empty, and in LiCoO₂, whose cobalt has no moment, it is 6.5 eV where HSE06 gives 4.2.", "The study in r²SCAN has these doubts. The closed shell at a charge of +1 came out unstable beside a stable open one, from whose structure it wasn't started. So a lower form or spin of it may have been missed, and its energy and levels aren't settled. The hybrid ran only on its structures, so a level beside a charge of +1 isn't settled here either.", "As the Fermi level rises through the gap, the defect's charge seems to go from +3 to +2, then −1. (+3/+2) lies 2.54 eV above the valence-band top and 3.80 eV below the conduction-band bottom. (+2/−1) isn't settled, and came out 3.02 eV above the valence-band top and 3.32 eV below the conduction-band bottom. It takes more than one electron at once (negative U), and there the charge +1 lies 0.56 eV higher and 0 lies 0.22 eV higher.", "Counting from the valence-band top, the study from r²SCAN's energies, in HSE06's gap of 5.2 eV, has (+3/+2) at 1.62 eV; (+2/−1) at 2.09 eV. That puts (+3/+2) 3.56 eV and (+2/−1) 3.10 eV below HSE06's conduction-band bottom. Not all of that study's levels are settled.", "At a charge of −1, it has 1 Nb at 1.85 Å, 1 Ta at 2.01 Å and 2 Li at 2.05 to 2.23 Å, where O had 1 Nb at 1.90 Å, 2 Li at 2.04 to 2.29 Å and 1 Ta at 2.08 Å. At a charge of +2, with one unpaired electron and 63% of the atoms' spin on one N, it has 1 O at 1.37 Å, 1 Ta at 2.09 Å and 1 Li at 2.28 Å, where O had 1 Nb at 1.90 Å, 2 Li at 2.04 to 2.29 Å and 1 Ta at 2.08 Å, and lies 0.9 Å off the site. At a charge of +3, it has 2 O at 1.45 Å and 1 Ta at 2.20 Å, where O had 1 Nb at 1.90 Å, 2 Li at 2.04 to 2.29 Å and 1 Ta at 2.08 Å, and lies 1.1 Å off the site.", "At a charge of +3, DD-RSH-CAM leaves a force of 1.6 eV/Å, net of any in the perfect cell, on an atom, so that state might gain up to some tenths of an eV by relaxing.", "No charge more positive than +3 was calculated, though it may reach one, so a level may be missing. Only the nearest neighbours are listed, so longer bonds may be left out."]}, "run_times": {"this_property": ["Our DFT code, r²SCAN DFPT permittivity and Born charges with their ground state (20 atoms, 49 k-points, 49-point k-mesh for the density and further k-points of its own for the field's response): 16 s on 16 vCPUs (AMD EPYC).", "Our DFT code, RPA@r²SCAN dielectric matrix at one q-point with its ground state (20 atoms, 4 k-points, 878 empty bands, 150 eV screening cutoff): 14 s on 16 vCPUs (AMD EPYC).", "Our DFT code, DD-RSH-CAM single point (20 atoms, 32 k-points): 37 s on 16 vCPUs (AMD EPYC).", "Our DFT code, DD-RSH-CAM's screened stand-in single point with band energies (20 atoms, 32 k-points, bands at 4 k-points): 70 s on 16 vCPUs (AMD EPYC).", "Our DFT code, r²SCAN single point (20 atoms, 49 k-points): 9 s on 4 vCPUs (AMD EPYC).", "Our DFT code, HSE06 single point with band energies (20 atoms, 32 k-points, bands at 4 k-points): 54 s on 16 vCPUs (AMD EPYC).", "Our DFT code, r²SCAN single point with band energies (20 atoms, 108 k-points, bands at 4 k-points): 15 s on 4 vCPUs (AMD EPYC).", "Our DFT code, r²SCAN DFPT Γ-point phonons, permittivity and Born charges with their ground state (20 atoms, 49 k-points, 49-point k-mesh for the density and further k-points of its own for the field's response): 32 s on 16 vCPUs (AMD EPYC).", "pydefect, finite-size charge corrections, 23 runs: 2 to 3 s each on 4 vCPUs, summing to 51 s.", "Its runs, timed or not, include those on the perfect crystal, and the semilocal search for the defect's structures."]}}